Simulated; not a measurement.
{"property": "migration barrier of a dopant or an impurity", "host": "MgO", "host_structure": "rock-salt", "guest": "Ge", "defect": "interstitial Ge", "charge": 2, "unpaired_electrons": 0, "choice_of_charge": "A rough first look in r²SCAN tried the charges +4, +2 and 0. This one was taken as the lowest of those over part of the gap. It needn't be the stable one at a given Fermi level.", "definition": "The highest point of the lowest path that was found on which the guest can travel without end in at least one direction, counted from the defect's lowest form (a form is a relaxed local minimum), at a fixed charge and spin. As for diffusion in equilibrium, the path needn't pass through that form, though a guest that starts there has to get out of it first. The guest may take a host atom's site while that atom stays beside it (within 3.3 Å for the lowest form, unless the path has a lower one, and about 4.7 Å on the way, or 0.3 Å more in the larger cell). It leaves out the energy to form the defect, and any trapping at others.", "method": "Plane-wave PAW DFT in our DFT code, on the host's r²SCAN lattice, with the supercell fixed and all atoms free. Forms were relaxed from many starts and joined by climbing-image elastic bands, in r²SCAN at 420 eV, in 128 sites with one mean-value k-point. The search then went on from its low forms and hops in 250 sites with the Γ point. In all it took 57 relaxations and 27 bands in r²SCAN. r²SCAN's barrier is from single points on the deciding structures, at 520 eV with one mean-value k-point. HSE06's adds to each of those the change from r²SCAN to HSE06 in the 128-site cell, where both relaxed the forms and the bands. HSE06 had no search of its own. The barrier has no spin polarisation. Single points at 420 eV, with the searches' k-points, then tested the lowest form and the highest saddle against r²SCAN's triplet and, if that lay under 2.5 eV above, against a start with opposite spins. Warnings about magnetism can come from those. A charged cell has a uniform background, and no correction, which would nearly cancel in a barrier. There is no zero-point, thermal, spin–orbit or added dispersion term.", "known_errors": "Against measured barriers of interstitials, r²SCAN missed 13 in covalent semiconductors, mostly silicon, by 0.11 eV on average (at worst 0.75 too low); 5 of H, Li and He in TiO₂, SnO₂ and In₂O₃ by 0.42 eV on average (at worst 1.15 too low); and 10 loosely measured ones, most in nitrides, by 0.43 eV on average (at worst 1.15 too low). HSE06 did about as well. None was of a halogen or in HfO₂, ZrO₂ or Al₂O₃, and a measured barrier can include trapping or be along a harder direction. The search can miss a lower form or path. A second one, with other random starts and twice the effort, moved 3 of 97 barriers by over 0.1 eV. VASP, on the same structures, came within 0.02 eV of 18 r²SCAN barriers of closed-shell defects in hosts with a gap, on average, and 0.11 at worst.", "migration_barrier_eV": {"r2SCAN": 1.75, "HSE06": 1.75}, "r2SCAN_barrier_is_for_travel": "in all three dimensions", "directions": {"about": "These are r²SCAN's as relaxed, and those by extent count from form A. Directions and planes are in the conventional cell, and stand for their equivalents, which together may span more dimensions than one path does. All but the lowest had a lighter search, and so are upper bounds.", "r2SCAN_barriers_by_extent_of_travel_eV": {"in all three dimensions": 1.74}}, "path": {"about": "Structures and energies here are r²SCAN's as relaxed, before the final single points, and energies count from form A. A letter stands for all of a form's copies by symmetry, and a hop may be taken either way. Up to five of the lowest forms are listed, with those on the path. Other atoms than those named may lie well off their sites.", "forms": {"A": {"r2SCAN_energy_eV": 0.0, "is": "Ge 0.7 Å from a site of Mg, with a displaced Mg atom 2.2 Å from it. Nearest to the guest are 3 O at 1.86 Å and 1 Mg at 2.20 Å."}}, "hops": [{"hop": 1, "between": ["A", "A"], "largest_moves": "Ge by 1.8 Å, Mg by 1.3 Å and Mg by 1.3 Å", "r2SCAN_energies_along_it_eV": [0.0, 0.52, 1.3, 1.74, 1.31, 0.53, 0.0], "is_the_highest": true}, {"hop": 2, "between": ["A", "A"], "largest_moves": "Mg by 1.7 Å and Ge by 0.8 Å", "r2SCAN_energies_along_it_eV": [0.0, 0.27, 1.08, 1.33, 1.08, 0.27, 0.0]}], "a_sequence_of_hops_that_repeats": [1, 2], "at_the_highest_saddle": "Nearest to the guest are 4 O at 1.93 to 1.94 Å and 2 Mg at 2.27 Å."}, "r2SCAN_as_relaxed_by_sites_in_the_supercell_eV": {"128": 1.78, "250": 1.74, "128, for the larger cell's form and saddle": 1.78}, "structures": {"about": "The cells are the host's r²SCAN ones. The atoms are those within 4.5 Å of the guest, in Å from it, as r²SCAN relaxed them. The saddle needn't lie beside the lowest form.", "space_group": "Fm-3m (225)", "conventional_cell_ang": [[4.204, 0.0, 0.0], [0.0, 4.204, 0.0], [0.0, 0.0, 4.204]], "supercell_ang": [[0.0, 10.511, 10.511], [10.511, 0.0, 10.511], [10.511, 10.511, 0.0]], "lowest_form": ["Ge 0.00 0.00 0.00", "O -1.81 0.27 0.27", "O 0.27 -1.81 0.27", "O 0.27 0.27 -1.82", "Mg 1.27 1.27 1.27", "Mg -1.86 0.39 -1.86", "Mg 0.39 -1.86 -1.86", "Mg -1.86 -1.86 0.39", "O 0.43 0.43 2.73", "O 0.43 2.73 0.43", "O 2.73 0.43 0.43", "O -1.73 -1.73 -1.73", "Mg 0.40 2.57 -1.70", "Mg 2.57 0.40 -1.69", "Mg 2.57 -1.70 0.40", "Mg -1.70 2.57 0.40", "Mg 0.40 -1.70 2.57", "Mg -1.70 0.40 2.57", "O -1.69 2.48 -1.69", "O 2.48 -1.69 -1.69", "O -1.69 -1.69 2.48", "Mg 0.26 2.74 2.74", "Mg 2.74 0.26 2.74", "Mg 2.74 2.74 0.26", "Mg 0.39 0.39 -3.87", "Mg -3.87 0.39 0.39", "Mg 0.39 -3.87 0.39", "O 2.50 2.50 -1.70", "O 2.50 -1.70 2.50", "O -1.70 2.50 2.50", "O 2.44 2.44 2.44", "O 0.40 -1.72 -3.84", "O -3.84 0.40 -1.72", "O -1.72 0.40 -3.84", "O 0.40 -3.85 -1.72", "O -3.85 -1.72 0.40", "O -1.72 -3.85 0.40"], "highest_saddle": ["Ge 0.00 0.00 0.00", "O 0.97 1.36 -0.97", "O -0.97 1.36 0.97", "O -1.35 -0.35 -1.35", "O 1.35 -0.35 1.35", "Mg 1.49 -0.85 -1.49", "Mg -1.49 -0.85 1.49", "Mg -1.28 1.70 -1.28", "Mg 1.28 1.70 1.28", "Mg 1.07 -2.62 1.07", "Mg -1.07 -2.62 -1.07", "O 1.09 -2.69 -1.09", "O -1.09 -2.69 1.09", "O -3.29 -0.56 1.07", "O 1.07 -0.56 -3.29", "O -1.07 -0.56 3.29", "O 3.29 -0.56 -1.07", "Mg -3.28 -0.54 -1.11", "Mg -1.11 -0.54 -3.28", "Mg 1.11 -0.54 3.28", "Mg 3.28 -0.54 1.11", "Mg -3.24 1.54 1.04", "Mg 1.04 1.54 -3.24", "Mg 3.24 1.54 -1.04", "Mg -1.04 1.54 3.24", "O -1.06 1.60 -3.24", "O -3.24 1.60 -1.06", "O 1.06 1.60 3.24", "O 3.24 1.60 1.06", "O -1.05 3.65 -1.05", "O 1.05 3.65 1.05", "Mg -1.05 3.69 1.05", "Mg 1.05 3.69 -1.05", "O -3.17 -2.64 -1.05", "O -1.05 -2.64 -3.17", "O 1.05 -2.64 3.17", "O 3.17 -2.64 1.05", "Mg -3.26 -2.73 1.03", "Mg 1.03 -2.73 -3.26", "Mg 3.26 -2.73 -1.03", "Mg -1.03 -2.73 3.26"]}, "warnings_in_any_run_including_those_set_aside": {"cutoff_below_recommended": "The cutoff of 420 eV is below the recommended 500 eV.", "lost_moment": "An atom or the cell lost its initial magnetic moment."}, "run_times": ["a first look at one charge, with several r²SCAN relaxations side by side, in our DFT code (129 atoms): 242 s on 16 vCPUs (AMD EPYC).", "a stretch of the search, which is many r²SCAN relaxations and elastic bands, in our DFT code, 2 runs (129 to 251 atoms): 1,173 to 3,313 s each on 16 vCPUs (AMD EPYC).", "r²SCAN single point, in our DFT code, 2 runs (129 atoms): 21 to 41 s each on 16 vCPUs (AMD EPYC).", "r²SCAN single point, at the higher cutoff and on the finer mesh, in our DFT code, 2 runs (251 atoms): 54 to 77 s each on 16 vCPUs (AMD EPYC).", "relaxations in r²SCAN and then in HSE06, in our DFT code (129 atoms): 96 s on 16 vCPUs (AMD EPYC).", "elastic bands in r²SCAN and then in HSE06, with their ends' relaxations, in our DFT code (129 atoms): 467 s on 16 vCPUs (AMD EPYC).", "HSE06 single point, in our DFT code (129 atoms): 107 s on 16 vCPUs (AMD EPYC).", "r²SCAN single points that test a closed shell against spin-polarised states, in our DFT code (251 atoms): 224 s on 16 vCPUs (AMD EPYC).", "r²SCAN and HSE06 single points that test a closed shell against spin-polarised states, in our DFT code, 2 runs (129 atoms): 293 to 318 s each on 16 vCPUs (AMD EPYC)."]}